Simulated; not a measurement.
{"formula": "La(CN2)F", "space_group": "Cmcm", "property": "a calculation that gave no result", "of": {"calculation": "a core-hole calculation", "settings": {"element": "La", "functional": "hse06"}}, "method": {"name": "a core-hole calculation in HSE06, for the crystal as relaxed in r²SCAN", "program": "dft"}, "notes": ["The remaining notes are on the crystal's structure and ground state.", "The gap in r²SCAN is typically 20 to 30% too narrow, by our tests."], "structure": {"cell": {"a": 3.877, "b": 8.736, "c": 7.84}, "sites": [["La", "4c", 0, 0.2774, 0.25], ["C", "4a", 0, 0, 0], ["N", "8f", 0, 0.1316, 0.5525], ["F", "4c", 0, 0.5822, 0.25]], "relaxed_in": "r²SCAN", "starting_structure": "a calculated one from the Materials Project"}, "ground_state": {"method": "r²SCAN", "program": "dft", "energy_above_hull_meV_per_atom": 0, "magnetic_order": "none"}, "notes_on_the_results": {"notes": ["The DFT code gave no binding energy, since with the hole the supercell's moments or occupations changed by more than it allows for a hole."]}, "run_times": {"this_calculation": ["HSE06 single point (10 atoms, 48 k-points): 10 s on 16 vCPUs (AMD EPYC).", "r²SCAN DFPT permittivity and Born charges with their ground state (10 atoms, 80 k-points, further k-points of its own for the field's response): 11 s on 16 vCPUs (AMD EPYC).", "pydefect, image-charge correction: 2 s on 4 vCPUs (AMD EPYC).", "HSE06 ΔSCF core-level binding energy from a ground state and a spin-polarised core-hole run, with its final state rejected (60 atoms, 8 k-points): 62 min on 16 vCPUs (AMD EPYC).", "Together these used 17 vCPU-hours."]}}